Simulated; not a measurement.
{"formula": "SrLaAgTe2Se", "space_group": "Cmcm", "property": "large polarons", "method": {"name": "r²SCAN+rVV10, by Fröhlich's model and Feynman's solution of it, from the band masses, the Born charges and the vibrations at Γ, with the response to a field in r²SCAN", "program": "dft", "known_error": "In our tests on six simple semiconductors and halides, the electrons' coupling lay within 20% of the value that follows from measurements in five (listed by Devreese, arXiv:cond-mat/0004497) and was half of it in CuCl (whose measured phonon we took from memory), and holes, edges of d or f bands and compounds of Pb, Bi or Po weren't tested."}, "notes": ["Spin–orbit coupling is left out. Where an edge is made of the levels of Te or Se, other than s levels, it can change that carrier's mass severalfold, and the other values change with the mass.", "Masses are in electron masses, at the polar phonons' energy from each band edge, and α is the Fröhlich coupling. The model leaves out short-range forces, which can trap a carrier whatever its α.", "Here k is in the reciprocal vectors of the cell that is given.", "The remaining notes are on the crystal's structure and ground state.", "r²SCAN+rVV10 puts Cu's and Ag's filled d levels too high, so such a compound's gap is typically 0.6 to 1.1 eV too narrow, and can close.", "With spin–orbit coupling a gap in r²SCAN+rVV10 is usually too narrow, so it needn't be nearer the real one than the gap without."], "caution": "Some of these results are doubtful; see the notes after them.", "structure": {"cell": {"a": 4.475, "b": 14.593, "c": 11.16}, "sites": [["Ag", "4c", 0, 0.4773, 0.25], ["Sr", "4c", 0, 0.7359, 0.25], ["La", "4a", 0, 0, 0], ["Te", "8f", 0, 0.3497, 0.0643], ["Se", "4c", 0, 0.0831, 0.25]], "relaxed_in": "r²SCAN+rVV10", "starting_structure": "a calculated one from the Open Quantum Materials Database"}, "values": {"electron_frohlich_coupling": 1.49, "electron_polaron_binding_meV": 30, "electron_polaron_mass_m_e": 0.91, "hole_frohlich_coupling": 1.34, "hole_polaron_binding_meV": 27, "hole_polaron_mass_m_e": 0.73, "mean_longitudinal_polar_phonon_meV": 20}, "ground_state": {"method": "r²SCAN+rVV10", "program": "dft", "energy_above_hull_meV_per_atom": 32, "magnetic_order": "none"}, "notes_on_the_results": {"notes": ["ε∞ is 7.58 and ε₀ is 15.4, and 1/ε∞ − 1/ε₀, as a mean over directions, is 0.0669. The longitudinal polar modes that screen most lie between 15 and 22 meV.", "Electrons, at the zone-boundary point k = (0, 1, 0): the conductivity mass is 0.69, and α uses ⟨√m⟩² = 0.71. Summed over the polar modes, α is 1.49, and with a mean phonon of 20 meV the length √(ħ/2mω) is 16.5 Å. The polaron is bound by 30.1 meV, and its mass is 0.91.", "Holes, at Γ: the conductivity mass is 0.56, and α uses ⟨√m⟩² = 0.58. Summed over the polar modes, α is 1.34, and with a mean phonon of 20 meV the length √(ħ/2mω) is 18.2 Å. The polaron is bound by 27.0 meV, and its mass is 0.73.", "With so narrow a calculated gap, ε∞ and a light band's mass can be far off, and the polarons' values with them."]}, "run_times": {"this_property": ["r²SCAN+rVV10 finite-difference Γ-point phonons with their ground state (12 atoms, 48 k-points): 72 s on 16 vCPUs (AMD EPYC).", "r²SCAN DFPT permittivity and Born charges with their ground state (12 atoms, 48 k-points, further k-points of its own for the field's response): 64 s on 16 vCPUs (AMD EPYC).", "r²SCAN+rVV10 single point with band energies, 2 runs (12 atoms, 24 k-points, bands at 56 k-points): 15 s each on 16 vCPUs (AMD EPYC).", "Together these used 44 vCPU-minutes."]}}